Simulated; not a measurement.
{"formula": "LiCdBO3", "space_group": "P-1", "property": "electronic permittivity and Born charges", "method": {"name": "HSE06 perturbation theory, with the ions held, on the structure from r²SCAN", "program": "dft", "known_error": "In our tests of HSE06 on 19 crystals without moments, the electronic permittivity was typically 2% from the measured one, and at worst 35% too low."}, "notes": ["The indices and the reflectance, at normal incidence, hold well below the gap and above the vibrations, and the polarisability is by Clausius and Mossotti's relation. A single permittivity is a mean over directions, and the single index and the reflectance follow from the mean electronic permittivity. The principal indices are listed lowest first, and the birefringence is their spread.", "Tensors have x along a and y in the plane of a and b, and a Born tensor is that of the atom at its site's listed position, with a row for each direction of the field. An element's sites are numbered in the structure's order.", "The structure's stability wasn't tested in HSE06.", "The remaining notes are on the crystal's structure and ground state.", "The gap in r²SCAN is typically 20 to 30% too narrow, by our tests."], "values": {"electronic_permittivity": 2.98, "refractive_index": 1.73, "principal_refractive_indices": [1.669, 1.755, 1.758], "birefringence": 0.089, "reflectance_below_the_gap": 0.071, "electronic_polarisability_Å3_per_formula_unit": 6.25, "electronic_permittivity_tensor": [[3.03, -0.01, 0.11], [-0.01, 3.08, 0.04], [0.11, 0.04, 2.84]], "born_charges_e": [{"site": "Li", "mean": 1.05, "tensor": [[1.07, 0, -0.05], [0, 1.12, 0.05], [-0.05, 0.02, 0.96]]}, {"site": "Cd", "mean": 2.33, "tensor": [[2.32, -0.15, 0.1], [0.06, 2.3, 0.08], [0.04, 0.07, 2.39]]}, {"site": "B", "mean": 2.04, "tensor": [[2.45, 0.48, 0.7], [-0.45, 2.69, -0.18], [0.9, -0.14, 0.99]]}, {"site": "O1", "mean": -1.83, "tensor": [[-2.28, -0.05, -0.39], [0.17, -1.48, -0.03], [-0.47, -0.08, -1.71]]}, {"site": "O2", "mean": -1.78, "tensor": [[-1.85, -0.53, -0.03], [-0.27, -2.29, -0.14], [-0.07, -0.11, -1.19]]}, {"site": "O3", "mean": -1.82, "tensor": [[-1.71, 0.25, -0.32], [0.49, -2.33, 0.22], [-0.35, 0.23, -1.43]]}]}, "structure": {"cell": {"a": 5.2, "b": 5.248, "c": 6.106, "alpha": 89.5, "beta": 67.56, "gamma": 60.96}, "sites": [["Li", "2i", 0.0657, 0.3651, 0.1654], ["Cd", "2i", 0.3437, 0.7411, 0.2656], ["B", "2i", 0.3016, 0.933, 0.7675], ["O", "2i", 0.1303, 0.8558, 0.6821], ["O", "2i", 0.2234, 0.224, 0.8038], ["O", "2i", 0.4589, 0.2839, 0.1762]], "relaxed_in": "r²SCAN", "starting_structure": "a measured one from the Crystallography Open Database"}, "ground_state": {"method": "r²SCAN", "program": "dft", "energy_above_hull_meV_per_atom": 0, "magnetic_order": "none"}, "run_times": {"this_property": ["HSE06 single point (12 atoms, 3×3×3 k-mesh): 8 s on 16 vCPUs (Intel Xeon).", "HSE06 DFPT permittivity and Born charges with their ground state (12 atoms, 3×3×3 k-mesh, further k-points of its own for the field's response): 33 s on 16 vCPUs (AMD EPYC).", "Together these used 11 vCPU-minutes."]}}